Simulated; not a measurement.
{"material": "amorphous SiO₂/largely crystalline HfO₂ with an oxide layer of 75% Ga and 25% Nd", "family": "dipole layers between amorphous silica and largely crystalline hafnia", "design": {"dopant": "Ga", "codopant": "Nd", "share": 25}, "added_cations_1e14_per_cm2": {"Ga": 5.44, "Nd": 1.81}, "method": "Learned potentials made this structure. NEP89 quenched the two films, and PET-MAD relaxed them, and then, with every mass set to 25 u, melted the middle of the stack at 5000 K, held it at 3200 K for 4.5 ps, cooled it to 1400 K in 9 ps and then to 100 K, and relaxed it. r²SCAN in our DFT code at 500 eV (PAW, Γ point, dipole correction) then relaxed it for up to 12 steps, towards 0.12 eV/Å. Atoms tagged 0 stayed where the potentials put them, and those tagged 2 moved as one body. The undoped stacks' and crystalline oxides' values were calculated beforehand in our DFT code, with the same PAW files. A threshold shift is the vacuum step of a blank, which is the same stack with a layer of HfO₂, less this stack's. The learned potential is poor for open 4f shells, so it melted La in place of Nd, and only the DFT relaxation tells the two apart. There Nd is trivalent, with its 4f electrons held in the core, so their levels are left out of the gap.", "check_against_measurements": "This method missed its check: for six elements, differences between mean shifts were 0.32 V off, where 0.25 was allowed and predicting no change gives 0.44. That supports a large change's direction, and not its size. The other quantities are unchecked. No measured shift was compared for Ga. No measured shift was compared for Nd.", "limits": "There is no silicon channel, gate metal or fixed charge, and the layer was put at the interface by hand. The potentials have no explicit long-range electrostatics. PET-MAD's energies favour large dipoles more than r²SCAN's do, so it probably exaggerates differences between layers. The slab's free faces can set its gap. The melt's height is fixed by an assumed volume for each oxide, which the added thickness mostly repeats.", "note": "This is one small glass. Its step scatters from glass to glass by 0.6 to 1.2 V, depending on the layer, so only the mean of many is a prediction. A state's shares are as our DFT code divides it among the atoms, and another division would give other shares.", "caution": "Some of these results are doubtful; see the notes after them.", "zero_of_the_shifts": "The blank only adds HfO₂ to HfO₂, which should shift nothing, yet its vacuum step lies 0.26 ± 0.05 V from that of the stack with no layer, for an unknown cause. So the zero of these shifts is unsure by about that much, and those from the blank were mostly more negative than the measured ones. This layer's mean shift is negative from the blank and positive from the stack with no layer, so the calculation doesn't show which way it moves a threshold.", "threshold_shift_of_all_cells_V": {"mean": -0.177, "standard_error": 0.075, "cells": 128, "mean_from_the_stack_with_no_layer": 0.088}, "r2SCAN": {"vacuum_step_hafnia_less_silica_eV": -1.375, "slab_gap_eV": 4.169, "highest_filled_state_shares": {"Si": 0.0, "O": 0.94, "Hf": 0.03, "Ga": 0.01, "Nd": 0.01}, "lowest_empty_state_shares": {"Si": 0.02, "O": 0.55, "Hf": 0.12, "Ga": 0.28, "Nd": 0.03}, "threshold_shift_V": -0.537, "largest_force_left_eV_per_angstrom": 0.092, "dopants": {"Ga": {"effective_coordination_number": 4.24, "oxygen_bond_angstrom": 1.886, "share_of_its_oxygens_on_Si": 0.24, "share_of_its_oxygens_on_Hf": 0.71}, "Nd": {"effective_coordination_number": 5.44, "oxygen_bond_angstrom": 2.418, "share_of_its_oxygens_on_Si": 0.3, "share_of_its_oxygens_on_Hf": 0.7}}, "Si_O_Si_bridges": 44, "oxygens_on_one_Si": 8, "O_O_bonds": 0}, "structure_from_the_learned_potentials": {"cell_angstrom": [10.5, 10.5, 29.0], "elements": "Si Si O O O O Si Si O Si Si Si O O Si O O O O O Si Si Si O Si Si O O Si Si O Si O O O O O Si Si O O O O O O O O O O O Si O Si O O O Si O O O Si O O O O O O O O Si Si O O O O O O O O Hf Hf O Hf Hf O O Hf O O Hf Hf O O O Hf O O O O O O O Hf O O Hf Hf Hf Hf O O Hf Hf O O O Hf Hf O O O O O O Hf O O Hf Hf O O O O Hf O O Hf O O O Hf O Hf O O Ga Ga Ga O Ga O O O Nd Ga Nd O O O Ga O O O O", "tags": "01010001011101111101010101100000111011110001101110110101101000011001101012222211222222211221121212121111111222211221222111212212121221111122111111111111111111111111", "positions_angstrom": [[0.085, 1.847, 6.495], [1.052, 8.12, 9.552], [5.733, 1.923, 9.157], [0.144, 7.239, 12.734], [9.48, 2.924, 5.864], [9.494, 8.159, 6.435], [8.336, 3.964, 6.49], [1.188, 8.501, 12.65], [6.788, 7.422, 6.205], [3.334, 2.805, 11.404], [6.772, 1.738, 10.4], [4.865, 0.34, 12.074], [6.843, 3.628, 5.916], [6.207, 8.181, 11.867], [4.671, 7.998, 11.506], [4.215, 3.549, 12.572], [4.072, 9.436, 11.93], [1.449, 8.702, 11.039], [8.656, 5.58, 6.386], [8.045, 7.286, 13.128], [0.212, 9.227, 6.786], [10.418, 5.68, 13.113], [4.4, 2.756, 8.762], [5.0, 3.952, 18.99], [8.275, 7.118, 6.867], [8.757, 7.292, 9.946], [3.951, 6.818, 12.35], [4.267, 8.167, 5.423], [3.259, 9.254, 6.174], [3.869, 7.798, 8.542], [1.657, 8.867, 6.062], [5.261, 3.991, 6.177], [6.586, 2.942, 11.495], [8.01, 6.092, 10.735], [0.557, 9.858, 13.269], [4.216, 2.88, 5.552], [2.37, 8.173, 13.743], [5.845, 3.707, 12.732], [7.73, 5.904, 12.318], [3.615, 3.494, 9.968], [1.594, 2.156, 5.946], [10.28, 0.24, 6.299], [2.362, 7.375, 8.97], [4.695, 7.82, 9.91], [4.898, 0.779, 13.628], [8.092, 7.309, 8.487], [8.262, 1.705, 9.747], [1.776, 2.547, 11.681], [10.123, 3.435, 10.214], [3.715, 9.208, 7.744], [0.314, 3.276, 11.686], [8.547, 8.639, 10.863], [5.203, 6.975, 6.102], [8.932, 5.018, 12.908], [8.313, 3.641, 8.071], [7.914, 9.817, 13.295], [7.679, 8.629, 12.255], [0.012, 2.103, 8.096], [10.348, 7.05, 9.764], [4.516, 6.73, 7.542], [3.172, 1.799, 6.223], [5.078, 5.465, 5.477], [3.427, 1.845, 7.834], [0.838, 4.758, 12.193], [9.849, 2.523, 12.721], [3.462, 0.288, 5.666], [4.916, 3.97, 7.789], [3.905, 1.318, 11.235], [6.311, 0.404, 11.256], [9.313, 2.744, 8.964], [3.527, 6.994, 13.954], [0.502, 9.185, 8.404], [8.698, 7.812, 18.061], [4.316, 4.282, 21.764], [1.839, 2.527, 23.522], [4.648, 6.032, 23.576], [9.898, 2.524, 23.576], [1.839, 6.029, 23.522], [5.708, 9.396, 19.645], [9.57, 5.895, 18.307], [3.205, 9.529, 22.049], [7.088, 9.53, 23.52], [5.793, 7.778, 23.15], [0.542, 4.274, 23.151], [4.316, 0.78, 21.765], [1.788, 7.779, 21.563], [0.541, 7.775, 23.15], [8.667, 3.208, 15.943], [9.081, 0.93, 15.045], [0.544, 0.775, 23.151], [8.456, 9.528, 22.048], [2.729, 4.596, 17.79], [4.813, 7.585, 14.737], [9.568, 0.776, 21.764], [4.073, 2.56, 17.871], [7.038, 7.775, 21.563], [4.578, 10.474, 16.248], [1.839, 9.527, 23.522], [10.347, 0.676, 17.764], [7.09, 6.03, 23.523], [5.099, 1.051, 18.732], [2.909, 9.566, 19.865], [6.778, 4.514, 19.554], [6.065, 8.411, 17.418], [3.27, 2.924, 15.997], [1.919, 7.696, 19.446], [1.519, 4.142, 19.438], [3.205, 6.031, 22.049], [5.791, 0.778, 23.151], [4.647, 9.528, 23.575], [7.086, 2.527, 23.52], [4.349, 9.619, 18.109], [9.254, 2.414, 18.008], [9.899, 6.026, 23.573], [1.788, 4.278, 21.566], [0.289, 6.638, 16.945], [8.455, 2.525, 22.05], [8.456, 6.026, 22.048], [4.645, 2.531, 23.577], [8.243, 9.607, 19.925], [2.822, 2.523, 19.732], [9.59, 8.803, 15.727], [9.566, 4.274, 21.765], [2.666, 0.752, 17.724], [3.205, 2.53, 22.048], [7.038, 0.777, 21.564], [7.986, 4.452, 17.941], [5.79, 4.279, 23.152], [1.79, 4.494, 15.903], [7.036, 4.28, 21.566], [8.225, 6.062, 19.959], [1.788, 0.78, 21.564], [9.566, 7.777, 21.761], [7.06, 7.921, 19.336], [3.407, 7.679, 18.055], [3.023, 5.91, 19.95], [6.918, 0.631, 19.472], [0.523, 6.035, 19.627], [4.317, 7.78, 21.762], [9.898, 9.526, 23.575], [1.416, 0.664, 19.269], [0.156, 4.1, 17.737], [6.899, 4.255, 16.02], [5.787, 6.317, 19.36], [0.257, 2.413, 19.541], [9.52, 9.922, 14.22], [5.979, 7.172, 16.071], [9.513, 6.935, 15.619], [2.864, 5.701, 14.695], [9.752, 2.551, 14.543], [0.978, 2.857, 15.08], [0.61, 9.122, 18.869], [0.08, 5.581, 14.723], [2.832, 0.942, 15.066], [4.229, 5.831, 18.381], [6.622, 0.896, 15.424], [7.811, 0.88, 17.697], [5.881, 2.74, 16.774], [7.724, 6.292, 15.729], [9.717, 9.368, 17.625], [6.402, 3.318, 14.21], [5.372, 5.547, 16.76], [7.95, 2.541, 19.775], [6.283, 5.273, 12.581]]}, "structure_after_r2SCAN": {"cell_angstrom": [10.5, 10.5, 29.0], "elements": "Si Si O O O O Si Si O Si Si Si O O Si O O O O O Si Si Si O Si Si O O Si Si O Si O O O O O Si Si O O O O O O O O O O O Si O Si O O O Si O O O Si O O O O O O O O Si Si O O O O O O O O Hf Hf O Hf Hf O O Hf O O Hf Hf O O O Hf O O O O O O O Hf O O Hf Hf Hf Hf O O Hf Hf O O O Hf Hf O O O O O O Hf O O Hf Hf O O O O Hf O O Hf O O O Hf O Hf O O Ga Ga Ga O Ga O O O Nd Ga Nd O O O Ga O O O O", "tags": "01010001011101111101010101100000111011110001101110110101101000011001101012222211222222211221121212121111111222211221222111212212121221111122111111111111111111111111", "positions_angstrom": [[0.085, 1.847, 6.495], [1.051, 8.119, 9.541], [5.733, 1.923, 9.157], [0.152, 7.308, 12.792], [9.48, 2.924, 5.864], [9.494, 8.159, 6.435], [8.336, 3.964, 6.49], [1.246, 8.528, 12.636], [6.788, 7.422, 6.205], [3.362, 2.849, 11.37], [6.794, 1.75, 10.366], [4.847, 0.352, 11.988], [6.843, 3.628, 5.916], [6.212, 8.248, 11.839], [4.696, 8.021, 11.444], [4.277, 3.566, 12.522], [4.051, 9.453, 11.817], [1.444, 8.71, 11.021], [8.656, 5.58, 6.386], [8.051, 7.347, 13.085], [0.212, 9.227, 6.786], [10.472, 5.721, 13.1], [4.4, 2.756, 8.762], [5.104, 3.964, 18.784], [8.275, 7.118, 6.867], [8.776, 7.284, 9.93], [3.985, 6.812, 12.242], [4.267, 8.167, 5.423], [3.259, 9.254, 6.174], [3.869, 7.798, 8.542], [1.657, 8.867, 6.062], [5.261, 3.991, 6.177], [6.635, 2.993, 11.41], [8.049, 6.087, 10.743], [0.686, 9.916, 13.265], [4.216, 2.88, 5.552], [2.447, 8.161, 13.687], [5.904, 3.715, 12.664], [7.772, 5.936, 12.328], [3.64, 3.544, 9.944], [1.594, 2.156, 5.946], [10.28, 0.24, 6.299], [2.362, 7.375, 8.97], [4.756, 7.828, 9.858], [4.889, 0.777, 13.537], [8.092, 7.309, 8.487], [8.292, 1.691, 9.74], [1.8, 2.633, 11.625], [10.134, 3.521, 10.14], [3.715, 9.208, 7.744], [0.347, 3.359, 11.589], [8.564, 8.653, 10.808], [5.203, 6.975, 6.102], [8.973, 5.076, 12.958], [8.313, 3.641, 8.071], [7.959, 9.881, 13.197], [7.694, 8.672, 12.192], [0.012, 2.103, 8.096], [10.364, 7.034, 9.756], [4.516, 6.73, 7.542], [3.172, 1.799, 6.223], [5.078, 5.465, 5.477], [3.427, 1.845, 7.834], [0.846, 4.85, 12.092], [9.865, 2.589, 12.585], [3.462, 0.288, 5.666], [4.916, 3.97, 7.789], [3.884, 1.347, 11.173], [6.312, 0.428, 11.218], [9.313, 2.744, 8.964], [3.607, 6.979, 13.851], [0.502, 9.185, 8.404], [8.802, 7.794, 17.857], [4.438, 4.286, 21.505], [1.961, 2.53, 23.263], [4.77, 6.035, 23.317], [10.02, 2.528, 23.318], [1.962, 6.033, 23.264], [5.838, 9.402, 19.442], [9.716, 5.897, 18.116], [3.327, 9.532, 21.79], [7.21, 9.534, 23.262], [5.915, 7.781, 22.892], [0.664, 4.277, 22.892], [4.438, 0.783, 21.506], [1.91, 7.783, 21.304], [0.663, 7.779, 22.891], [8.825, 3.266, 15.762], [9.11, 0.974, 14.895], [0.666, 0.778, 22.893], [8.578, 9.531, 21.79], [2.884, 4.591, 17.558], [4.905, 7.583, 14.594], [9.69, 0.78, 21.505], [4.242, 2.552, 17.648], [7.16, 7.779, 21.304], [4.759, 10.528, 16.109], [1.961, 9.53, 23.263], [10.456, 0.685, 17.558], [7.212, 6.034, 23.264], [5.201, 1.05, 18.566], [3.025, 9.555, 19.611], [6.893, 4.51, 19.31], [6.192, 8.412, 17.221], [3.415, 2.885, 15.79], [2.007, 7.695, 19.168], [1.67, 4.148, 19.195], [3.327, 6.034, 21.79], [5.913, 0.781, 22.892], [4.769, 9.531, 23.317], [7.208, 2.53, 23.262], [4.484, 9.612, 17.916], [9.368, 2.424, 17.762], [10.021, 6.029, 23.315], [1.91, 4.282, 21.307], [0.457, 6.799, 16.864], [8.577, 2.528, 21.791], [8.578, 6.029, 21.79], [4.767, 2.535, 23.318], [8.382, 9.621, 19.649], [2.943, 2.513, 19.488], [9.668, 8.864, 15.597], [9.688, 4.277, 21.506], [2.762, 0.724, 17.474], [3.328, 2.534, 21.79], [7.16, 0.781, 21.306], [8.128, 4.461, 17.728], [5.912, 4.283, 22.893], [1.922, 4.406, 15.724], [7.158, 4.283, 21.307], [8.34, 6.054, 19.718], [1.91, 0.784, 21.305], [9.689, 7.78, 21.503], [7.164, 7.913, 19.103], [3.524, 7.682, 17.807], [3.141, 5.923, 19.692], [7.04, 0.641, 19.223], [0.64, 6.016, 19.45], [4.439, 7.783, 21.503], [10.02, 9.529, 23.317], [1.531, 0.675, 19.034], [0.32, 4.15, 17.469], [7.06, 4.292, 15.834], [5.901, 6.316, 19.138], [0.381, 2.452, 19.275], [9.575, 9.966, 14.102], [6.128, 7.18, 15.879], [9.666, 7.014, 15.528], [2.976, 5.665, 14.556], [9.86, 2.548, 14.391], [1.104, 2.751, 14.908], [0.691, 9.163, 18.717], [0.212, 5.56, 14.693], [2.89, 0.866, 14.988], [4.354, 5.834, 18.147], [6.692, 0.993, 15.2], [7.918, 0.89, 17.445], [6.058, 2.777, 16.626], [7.881, 6.313, 15.582], [9.757, 9.405, 17.513], [6.516, 3.231, 14.087], [5.521, 5.548, 16.558], [8.078, 2.542, 19.527], [6.333, 5.29, 12.614]]}, "notes_on_the_results": {"known_limit": "Where our DFT code holds a lanthanide's 4f shell in the core, it uses pslibrary's PAW files with an added f projector. That projector was set by agreement with VASP, so a repeat in VASP isn't wholly independent. "}, "run_times": ["melt and quench of 2 cells with the learned potential PET-MAD, 64 runs (164 atoms): 2,640 to 5,559 s each on 4 vCPUs (AMD EPYC, Intel Xeon).", "r²SCAN relaxation in our DFT code, 128 runs (164 atoms): 117 to 1,167 s each on 16 vCPUs (AMD EPYC, Intel Xeon).", "HSE06 single point in our DFT code, 4 runs (164 atoms): 481 to 775 s each on 16 vCPUs (AMD EPYC, Intel Xeon)."]}